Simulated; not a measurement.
{"formula": "CeH2Cl6", "space_group": "C2/c", "property": "spin–orbit splittings at the band edges", "method": {"name": "r²SCAN with spin–orbit coupling", "program": "dft", "known_error": "In our tests on 11 semiconductors with no atom heavier than tellurium, r²SCAN's split-off energies were typically 5% under the measured ones (in Carrier and Wei, arXiv:cond-mat/0403409), while its gaps are usually too narrow, and its spin splittings have had only one test against measurement (Sakano et al., arXiv:1205.3005)."}, "notes": ["The bands, and so the gap, were made self-consistent with spin–orbit coupling, with no atom moved.", "The crystal has an inversion, which with time reversal keeps every level twofold, so no band's spins are split.", "Coordinates of k are in the reciprocal axes of the conventional cell.", "The remaining notes are on the crystal's structure and ground state.", "The gap of a halide in r²SCAN+rVV10 is typically 25 to 35% too narrow, by our tests."], "structure": {"cell": {"a": 12.496, "b": 10.941, "c": 6.461, "beta": 99.42}, "sites": [["Ce", "4e", 0, 0.1249, 0.25], ["H", "8f", 0.1236, 0.4793, 0.4639], ["Cl", "8f", 0.1177, 0.0686, 0.6237], ["Cl", "8f", 0.1312, 0.263, 0.1112], ["Cl", "8f", 0.1273, 0.4049, 0.6204]], "relaxed_in": "r²SCAN+rVV10", "starting_structure": "a calculated one from the Alexandria database"}, "values": {"r²SCAN_gap_without_the_coupling_eV": 1.52, "r²SCAN_gap_with_the_coupling_eV": 1.41, "valence_top_at": "zone-boundary point k = (1, 0, 0)", "conduction_bottom_at": "near k = (0.83, 0, 0.33)", "valence_spin_splitting_meV": 0, "valence_spin_splitting_coefficient_α_eV_Å": 0, "conduction_spin_splitting_meV": 0, "conduction_spin_splitting_coefficient_α_eV_Å": 0}, "ground_state": {"method": "r²SCAN+rVV10", "program": "dft", "energy_above_hull_meV_per_atom": 48, "magnetic_order": "none"}, "notes_on_the_results": {"notes": ["Without the coupling, neither edge is a threefold level that lies clear of the other bands, so no split-off energy is given."]}, "run_times": {"this_property": ["r²SCAN single point (18 atoms, 30 k-points): 10 s on 4 vCPUs (Intel Xeon).", "r²SCAN single point (18 atoms, 90 k-points): 11 s on 16 vCPUs (Intel Xeon).", "r²SCAN single point with band energies, 2 runs (18 atoms, 30 k-points): 11 s (bands at 33 k-points) and 14 s (bands at 82 k-points) on 16 vCPUs.", "r²SCAN+SOC single point with band energies (18 atoms, 30 k-points, with a search for the band edges over many further k-points): 19 s on 16 vCPUs (Intel Xeon).", "Together these used 15 vCPU-minutes."]}}